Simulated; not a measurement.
{"formula": "ZrPd5Pt6", "space_group": "Immm", "property": "relaxed structure and formation energy", "method": {"name": "r²SCAN", "program": "dft", "known_error": "On alloys and other crystals with few anions or none in our tests, it missed measured formation enthalpies by 0.05 eV per atom and volumes by 1.5% on average. Its competing phases and elements may have used any of our builds. Put on one zero, their energies agreed within 0.13 meV per atom in nine of ten, but about one magnetic run in fifty ended in another state."}, "notes": ["A learned potential took the relaxation's first steps, and DFT finished it. No distortion of lower symmetry was looked for, except any that an order of spins or orbitals brings, so the crystal may be unstable against one.", "The values with spin–orbit coupling rest on a further run, with no atom moved. All the others leave it out.", "The hull is built from a list of measured and predicted phases of these elements, in the same method. Most of those were relaxed by a learned potential and then loosely by DFT, which in a few left the potential's cell as it was.", "In our tests the cohesive energies of 22 transition metals missed by 0.4 eV per atom on average, and a compound carries its elements' errors in proportion.", "The states at the Fermi level are averaged over about 0.1 eV.", "A label such as Pd1 counts that element's sites, in the structure's order.", "The formation energy is relative to ω-Zr (lower in r²SCAN than its usual form), fcc Pd (ferromagnetic in r²SCAN, unlike the real metal; the moments lower that metal by about 10 meV per Pd atom) and fcc Pt.", "Our list of phases has no other structure of this formula, so none was compared."], "values": {"formation_energy_eV_per_atom": -0.392, "energy_above_hull_meV_per_atom": 11, "cohesive_energy_eV_per_atom": 5.42, "band_gap_eV": 0.0, "states_at_fermi_level_per_eV_per_atom": 1.15, "unenhanced_sommerfeld_coefficient_mJ_per_K2_per_mol_of_atoms": 2.7, "density_g_per_cm3": 16.04, "volume_Å3_per_atom": 15.47, "magnetic_order": "none", "formation_energy_with_spin_orbit_eV_per_atom": -0.383, "band_gap_with_spin_orbit_eV": 0.0, "states_at_fermi_level_with_spin_orbit_per_eV_per_atom": 1.14, "dimensions_of_bonding": 3, "is_polar": false, "nearest_neighbours_Å": {"Pd–Pd": 2.77, "Pt–Pt": 2.78, "Zr–Pd": 2.78}, "neighbours": {"Zr": "4 Pd at 2.78 Å and 8 Pt at 2.80 Å [cuboctahedron]", "Pd1": "4 Pd at 2.77 Å and 8 Pt at 2.81 Å [cuboctahedron]", "Pd2": "4 Pd (2 at 2.77 and 2 at 2.80 Å) and 8 Pt (2 at 2.80, 4 at 2.81 and 2 at 2.82 Å) [cuboctahedron]", "Pd3": "2 Zr at 2.78 Å, 2 Pd at 2.80 Å and 8 Pt (6 at 2.80 and 2 at 2.81 Å) [cuboctahedron]", "Pt1": "4 Pt at 2.78 Å, 6 Pd (4 at 2.80 and 2 at 2.81 Å) and 2 Zr at 2.80 Å [cuboctahedron]", "Pt2": "4 Pt at 2.78 Å, 7 Pd (2 at 2.80, 4 at 2.81 and 1 at 2.82 Å) and 1 Zr at 2.80 Å [cuboctahedron]"}, "shortest_distances_of_other_pairs_Å": {"Zr–Zr": 3.93}, "lowest_mixture_of_other_formulas": [{"formula": "ZrPd2Pt5", "space_group": "I4/mmm", "share_of_atoms": 0.667, "formation_energy_eV_per_atom": -0.593, "structure_is_by_analogy": true}, {"formula": "Pd3Pt", "space_group": "Cmmm", "share_of_atoms": 0.333, "formation_energy_eV_per_atom": -0.026, "structure_is_by_analogy": true}], "energy_above_that_mixture_meV_per_atom": 11}, "structure": {"cell": {"a": 3.932, "b": 8.005, "c": 11.801}, "sites": [["Zr", "2a", 0, 0, 0], ["Pd", "2d", 0.5, 0, 0.5], ["Pd", "4i", 0, 0, 0.335], ["Pd", "4j", 0.5, 0, 0.1665], ["Pt", "4h", 0, 0.251, 0.5], ["Pt", "8l", 0, 0.2495, 0.1669]], "relaxed_in": "r²SCAN", "before_relaxation": {"source": "a calculated one from the Alexandria database", "space_group": "Immm", "cell": {"a": 3.969, "b": 8.064, "c": 11.902}, "sites": [["Zr", "2a", 0, 0, 0], ["Pd", "2d", 0.5, 0, 0.5], ["Pd", "4i", 0, 0, 0.335], ["Pd", "4j", 0.5, 0, 0.1665], ["Pt", "4h", 0, 0.2508, 0.5], ["Pt", "8l", 0, 0.2495, 0.1669]]}}, "notes_on_the_results": {"notes": ["No lower state came from starting with parallel or opposed spins."]}, "run_times": {"relaxation_and_ground_state": ["The learned potential PET-MAD, first guess at the structure, which DFT may not use (12 atoms): 14 s on 4 vCPUs (AMD EPYC).", "r²SCAN single point, 18 runs (12 atoms): from 17 s (48 k-points, spin-polarised) to 46 s (189 k-points, spin-polarised, light settings) on 4 vCPUs (AMD EPYC), summing to 9.7 min.", "r²SCAN single point, 4 runs: from 13 s (12 atoms, 540 k-points) to 33 s (12 atoms, 189 k-points, spin-polarised, light settings) on 16 vCPUs (AMD EPYC), summing to 1.7 min.", "r²SCAN relaxation (12 atoms, 288 k-points, 5 steps): 13 s on 16 vCPUs (AMD EPYC).", "r²SCAN single point with band energies (12 atoms, 288 k-points, bands at 193 k-points): 17 s on 16 vCPUs (AMD EPYC).", "r²SCAN single point with density of states (12 atoms, 128 k-points, 1,024-point k-mesh for the density of states): 12 s on 16 vCPUs (AMD EPYC).", "r²SCAN+SOC single point with density of states (12 atoms, 128 k-points, 1,024-point k-mesh for the density of states): 42 s on 16 vCPUs (AMD EPYC).", "Together these used 90 vCPU-minutes."]}}